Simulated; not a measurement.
{"subject": "Diffusion of Au along the coincidence interface of Mo(001) with TiN(001)", "series": ["Solutes and the host's own atoms diffusing along the coincidence interface of Mo(001) with TiN(001), in which the moving element changes", "Diffusion of Au along interfaces of Mo (bcc), in which the liner or cap changes"], "method": "Plane-wave PAW r²SCAN, at a cutoff of 510 eV, with no spin–orbit coupling, zero-point energy, tunnelling or entropy. The periodic cell has 146 sites and one defect, 8.9 Å from its images. Its size is fixed, as are the atoms at its second interface, 15.0 Å away through the Mo and 8.6 Å on the other side. The perfect crystal's cell has 128 sites, and meshes that are about as dense. A learned potential proposed the defect's forms and the hops between them, some of several atoms at once, from 4.5 Å into the Mo, where heights are negative, to 1.0 Å beyond the interface. The guest wasn't tried on the sites of the TiN or inside that, where it may lie lower. An optimiser of ours then relaxed on r²SCAN's forces the forms that might be lowest, and the forms and saddles of the lowest routes, aiming at 0.03 eV/Å, on 5 k-points and with a Gaussian smearing of 0.25 eV. Those runs had no spin. It passed by those of the host's hops that the potential, corrected by the case's DFT results, put about 0.3 eV or more under their route's top. For some lesser hop it found only a path that stays under the route's top, and no saddle. Hops in which atoms pass from site to site in a ring round the cell were left out. Each relaxed hop was traced from end to end, in steps that move no atom by more than about 1 Å, so a short one may have no points but its ends and its top. No frequencies were calculated. Each energy is a single point on 33 k-points, with a search for lower electronic states, extrapolated from a smearing of 0.15 eV. There the program solves a few k-points and interpolates to the rest, and the search's trials take a coarser mesh. The other methods are such single points on r²SCAN's deciding structures, on 33 k-points, scaled to their own volume of Mo: PBEsol (480 eV, lengths × 0.9932) and RPBE (480 eV, lengths × 1.008). Lengths, charges and moments are r²SCAN's. A route is a chain of hops that carries Au on without end, at least partly along the named direction, and its migration barrier is its highest point over that defect's lowest form. A guest and its vacancy or extra atom travel together, within about half the cell's width, so routes on which they part are left out. Each activation energy counts from the lowest state in its own cell, so where the interface binds the mover it can have a higher one than the crystal and still carry more. An activation energy adds the cost of forming that defect from the lowest state of Au in the same cell, with the host's atoms taken from or given to the perfect crystal.", "known_errors": "In random cases without a gap, a second search, twice as hard and on another potential, changed the easiest direction's value by 0.03 eV on average (2% of the mean value), and by over 0.1 eV in 4 of 32, and the other direction's by 0.02 eV on average (1% of the mean value), and by over 0.1 eV in 3 of 32. In tests, mostly of metals' grain boundaries, a new search in a cell of about twice the area changed the easiest direction's value by 0.15 eV on average (8% of the mean value), and by over 0.1 eV in 7 of 12, and the other direction's by 0.13 eV on average (6% of the mean value), and by over 0.1 eV in 3 of 11. One ordered boundary or interface at 0 K isn't a real one, which is more disordered and has many routes.", "lab_check": "This sort missed its lab check, of activation energies along wires' interfaces. Differences between liners or caps were off by 0.39 eV, or 128% of their measured size. Real liners and caps are often amorphous, and ours are crystals.", "clean_interface": {"method": "r²SCAN", "surface_cells_of_wire_and_partner": [8, 9], "angle_between_their_shortest_lattice_vectors_deg": 45.0, "wire_strain_percent": 0, "partner_principal_strains_percent": [-0.7, -0.7], "wire_thickness_A": 15.0, "partner_thickness_A": 8.7, "wire_atoms_in_a_full_layer": 8, "wire_atoms_added_at_the_interface": 2, "wires_outer_layers": [{"atoms": 10, "spacing_from_the_partners_first_layer_A": 2.23}], "pairs_across_the_interface": {"Mo-N": {"shortest_A": 2.03, "within_2.7_A": {"pairs_per_nm2": 11.3, "mean_A": 2.19}}, "Mo-Ti": {"shortest_A": 2.56, "within_3.77_A": {"pairs_per_nm2": 46.6, "mean_A": 3.04}}}, "work_of_separation_J_m2": 2.38, "parted_face": "The faces keep the interface's own arrangement or number of atoms, so they aren't both perfect.", "work_of_adhesion_against_a_perfect_face_J_m2": 2.26, "work_of_parting_one_layer_within_the_wire_J_m2": 4.89, "found_by": "learned potentials' searches over translations and the number of the wire's atoms, with the lowest forms relaxed in r²SCAN. The orientation and termination were chosen, and the interface was kept sharp."}, "doubts": ["Some of these results are doubtful; see the notes after them."], "in_the_perfect_crystal": [{"defect": "Au on a site", "searched": {"PET-MAD": {"starts": 5, "forms": 1}, "r²SCAN": {"forms": 1}}, "forms": [{"form": "A", "Au": {"neighbours_A": {"Mo": [2.8, 2.8, 2.8, 2.8, 2.8, 2.8, 2.8, 2.8, 3.11, 3.11, 3.11, 3.11, 3.11, 3.11]}, "next_atom_beyond_those_A": 4.46, "Voronoi_volume_A3": 16.3, "from_the_nearest_Mo_site_A": 0.0, "Bader_charge_e": -1.15}, "over_the_lowest_form_eV": {"r²SCAN": 0.0}}], "lowest_form_over_the_lowest_state_of_Au_here_eV": {"r²SCAN": 0.0, "PBEsol": 0.0, "RPBE": 0.0}}, {"defect": "Au in place of Mo, with one Mo vacancy", "searched": {"PET-MAD": {"starts": 25, "forms": 6, "paths": 15}, "r²SCAN": {"forms": 2, "paths": 2}}, "forms": [{"form": "A", "Au": {"neighbours_A": {"Mo": [2.73, 2.73, 2.73, 2.85, 2.85, 2.86, 2.95, 2.95, 2.95, 3.01, 3.29, 3.29, 3.29]}, "next_atom_beyond_those_A": 4.22, "Voronoi_volume_A3": 18.1, "from_the_nearest_Mo_site_A": 0.28, "Bader_charge_e": -1.07}, "emptiest_Mo_site_before_it_was_emptied": {"neighbours_A": {"Mo": [2.73, 2.73, 2.73, 2.73, 2.73, 2.73, 2.73, 2.73, 3.15, 3.15, 3.15, 3.15, 3.15, 3.15]}, "next_atom_beyond_those_A": 4.46, "Voronoi_volume_A3": 15.6}, "nearest_atom_to_that_site_now_A": 2.45, "Au_to_that_A": 2.45, "over_the_lowest_form_eV": {"r²SCAN": 0.0}}, {"form": "B", "Au": {"neighbours_A": {"Mo": [2.79, 2.8, 2.8, 2.8, 2.8, 2.8, 2.81, 2.81, 3.09, 3.09, 3.09, 3.1, 3.13, 3.13]}, "next_atom_beyond_those_A": 4.44, "Voronoi_volume_A3": 16.4, "from_the_nearest_Mo_site_A": 0.03, "Bader_charge_e": -1.14}, "emptiest_Mo_site_before_it_was_emptied": {"neighbours_A": {"Mo": [2.73, 2.73, 2.73, 2.73, 2.73, 2.73, 2.73, 2.73, 3.15, 3.15, 3.15, 3.15, 3.15, 3.15]}, "next_atom_beyond_those_A": 4.46, "Voronoi_volume_A3": 15.6}, "nearest_atom_to_that_site_now_A": 2.68, "Au_to_that_A": 4.43, "over_the_lowest_form_eV": {"r²SCAN": 0.69}}], "lowest_form_over_the_lowest_state_of_Au_here_eV": {"r²SCAN": 2.37, "PBEsol": 2.31, "RPBE": 2.11}, "main_hops": [{"hop": 1, "between_forms": ["A", "A"], "atoms_that_move_A": [["Au", 2.17]], "Au_at_the_top": {"neighbours_A": {"Mo": [2.7, 2.7, 2.7, 2.7, 2.7, 2.7]}, "next_atom_beyond_those_A": 3.37, "Voronoi_volume_A3": 19.7, "Bader_charge_e": -0.93}, "top_over_its_two_ends_eV": {"r²SCAN": [0.65, 0.65]}, "top_over_the_lowest_form_eV": {"r²SCAN": 0.65}}, {"hop": 2, "between_forms": ["A", "B"], "atoms_that_move_A": [["Mo", 2.68]], "Mo_at_the_top": {"neighbours_A": {"Mo": [2.64, 2.64, 2.64, 2.72, 2.72, 2.81, 3.15, 3.15], "Au": [2.93]}, "next_atom_beyond_those_A": 3.61, "Voronoi_volume_A3": 18.8, "Bader_charge_e": 0.18}, "top_over_its_two_ends_eV": {"r²SCAN": [1.45, 0.76]}, "top_over_the_lowest_form_eV": {"r²SCAN": 1.45}}], "lowest_route_in_any_direction": {"hops_in_a_repeat": 7, "repeat_A": 2.74, "highest_hop": 2, "migration_barrier_eV": {"r²SCAN": 1.45, "PBEsol": 1.35, "RPBE": 1.3}}}, {"defect": "Au as an interstitial, or on a site beside an interstitial Mo atom", "not_calculated": "The learned potential put this defect's forms, and any routes that it found, over 1 eV above another's."}], "at_the_interface": [{"defect": "Au on a site", "searched": {"PET-MAD": {"starts": 29, "forms": 13}, "r²SCAN": {"forms": 1}}, "forms": [{"form": "A", "Au": {"height_A": -1.6, "neighbours_A": {"Ti": [2.61], "Mo": [2.73, 2.73, 2.74, 2.74, 2.82, 2.82, 2.83, 2.83, 2.91], "N": [3.34, 3.34, 3.36, 3.36]}, "next_atom_beyond_those_A": 4.0, "Voronoi_volume_A3": 16.4, "from_the_nearest_Mo_site_A": 0.23, "Bader_charge_e": -1.28}, "over_the_lowest_form_eV": {"r²SCAN": 0.0}}], "lowest_form_over_the_lowest_state_of_Au_here_eV": {"r²SCAN": 0.0, "PBEsol": 0.0, "RPBE": 0.0}}, {"defect": "Au in place of Mo, with one Mo vacancy", "searched": {"PET-MAD": {"starts": 197, "forms": 189, "paths": 445}, "r²SCAN": {"forms": 23, "paths": 13, "further_tops_looked_at": 43}}, "forms": [{"form": "A", "Au": {"height_A": -1.55, "neighbours_A": {"Ti": [2.58], "Mo": [2.69, 2.69, 2.71, 2.72, 2.85, 2.85, 2.89, 2.89, 2.95], "N": [3.29, 3.29, 3.32, 3.32]}, "next_atom_beyond_those_A": 3.92, "Voronoi_volume_A3": 16.5, "from_the_nearest_Mo_site_A": 0.28, "Bader_charge_e": -1.2}, "emptiest_Mo_site_before_it_was_emptied": {"height_A": -0.82, "neighbours_A": {"N": [2.04]}, "next_atom_beyond_those_A": 2.52, "Voronoi_volume_A3": 15.1}, "nearest_atom_to_that_site_now_A": 1.61, "Au_to_that_A": 4.7, "host_atoms_well_off_their_sites": 1, "over_the_lowest_form_eV": {"r²SCAN": 0.0}}, {"form": "B", "Au": {"height_A": -1.55, "neighbours_A": {"Ti": [2.58], "Mo": [2.69, 2.69, 2.71, 2.72, 2.85, 2.85, 2.89, 2.89, 2.95], "N": [3.29, 3.3, 3.3, 3.32]}, "next_atom_beyond_those_A": 3.93, "Voronoi_volume_A3": 16.5, "from_the_nearest_Mo_site_A": 0.28, "Bader_charge_e": -1.2}, "emptiest_Mo_site_before_it_was_emptied": {"height_A": -0.82, "neighbours_A": {"N": [2.03]}, "next_atom_beyond_those_A": 2.51, "Voronoi_volume_A3": 15.1}, "nearest_atom_to_that_site_now_A": 1.58, "Au_to_that_A": 4.7, "host_atoms_well_off_their_sites": 1, "over_the_lowest_form_eV": {"r²SCAN": 0.05}}, {"form": "C", "Au": {"height_A": -1.44, "neighbours_A": {"Ti": [2.67], "Mo": [2.69, 2.72, 2.72, 2.81, 2.82, 2.92, 3.07, 3.08, 3.12], "N": [2.95, 3.27]}, "next_atom_beyond_those_A": 3.45, "Voronoi_volume_A3": 17.3, "from_the_nearest_Mo_site_A": 0.66, "Bader_charge_e": -1.1}, "emptiest_Mo_site_before_it_was_emptied": {"height_A": -0.82, "neighbours_A": {"N": [2.04]}, "next_atom_beyond_those_A": 2.52, "Voronoi_volume_A3": 15.1}, "nearest_atom_to_that_site_now_A": 1.72, "Au_to_that_A": 4.16, "host_atoms_well_off_their_sites": 1, "over_the_lowest_form_eV": {"r²SCAN": 1.17}}, {"form": "D", "Au": {"height_A": -0.86, "neighbours_A": {"N": [2.21], "Mo": [2.48]}, "next_atom_beyond_those_A": 2.75, "Voronoi_volume_A3": 16.8, "from_the_nearest_Mo_site_A": 0.17, "Bader_charge_e": -1.05}, "emptiest_Mo_site_before_it_was_emptied": {"height_A": -1.83, "neighbours_A": {"Ti": [2.56], "Mo": [2.6, 2.61, 2.61, 2.61, 2.74, 2.86, 2.86, 2.86, 2.86]}, "next_atom_beyond_those_A": 3.54, "Voronoi_volume_A3": 15.3}, "nearest_atom_to_that_site_now_A": 2.48, "Au_to_that_A": 4.79, "over_the_lowest_form_eV": {"r²SCAN": 1.9}}, {"form": "E", "Au": {"height_A": -0.88, "neighbours_A": {"N": [2.2], "Mo": [2.5]}, "next_atom_beyond_those_A": 2.77, "Voronoi_volume_A3": 18.7, "from_the_nearest_Mo_site_A": 0.32, "Bader_charge_e": -0.96}, "emptiest_Mo_site_before_it_was_emptied": {"height_A": -1.19, "neighbours_A": {"N": [2.3], "Mo": [2.6, 2.61, 2.67, 2.67, 2.86], "Ti": [2.78]}, "next_atom_beyond_those_A": 3.15, "Voronoi_volume_A3": 16.3}, "nearest_atom_to_that_site_now_A": 2.3, "Au_to_that_A": 2.3, "over_the_lowest_form_eV": {"r²SCAN": 2.54}}], "lowest_form_over_the_lowest_state_of_Au_here_eV": {"r²SCAN": 0.73, "PBEsol": 0.83, "RPBE": 0.62}, "main_hops": [{"hop": 1, "between_forms": ["C", "E"], "atoms_that_move_A": [["Au", 1.98], ["Mo", 1.68]], "Au_at_the_top": {"height_A": -1.01, "neighbours_A": {"N": [2.44, 3.04], "Mo": [2.55, 2.75, 2.85], "Ti": [2.7, 2.78]}, "next_atom_beyond_those_A": 3.17, "Voronoi_volume_A3": 19.4, "Bader_charge_e": -0.86}, "top_over_its_two_ends_eV": {"r²SCAN": [1.59, 0.21]}, "top_over_the_lowest_form_eV": {"r²SCAN": 2.75}}, {"hop": 2, "between_forms": ["D", "E"], "atoms_that_move_A": [["Mo", 2.39]], "Mo_at_the_top": {"height_A": -1.36, "neighbours_A": {"Mo": [2.42, 2.46], "N": [2.58], "Ti": [2.65]}, "next_atom_beyond_those_A": 2.93, "Voronoi_volume_A3": 17.9, "Bader_charge_e": -0.0}, "top_over_its_two_ends_eV": {"r²SCAN": [0.93, 0.29]}, "top_over_the_lowest_form_eV": {"r²SCAN": 2.82}}], "lowest_route_along_[010]": {"hops_in_a_repeat": 16, "repeat_A": {"[010]": 6.3, "[-100]": 6.3}, "highest_hop": 2, "migration_barrier_eV": {"r²SCAN": 2.82, "PBEsol": 2.68, "RPBE": 2.57}}, "lowest_route_along_[-100]": {"hops_in_a_repeat": 16, "repeat_A": {"[010]": 6.3, "[-100]": 6.3}, "highest_hop": 2, "migration_barrier_eV": {"r²SCAN": 2.82, "PBEsol": 2.68, "RPBE": 2.57}}}, {"defect": "Au as an interstitial, or on a site beside an interstitial Mo atom", "searched": {"PET-MAD": {"starts": 258, "forms": 143, "paths": 1057}, "r²SCAN": {"forms": 28, "paths": 16, "further_tops_looked_at": 6}}, "forms": [{"form": "A", "Au": {"height_A": -2.11, "neighbours_A": {"Mo": [2.6, 2.63, 2.7, 2.77, 2.78, 2.84, 2.84, 2.95, 2.96], "Ti": [3.17]}, "next_atom_beyond_those_A": 3.55, "Voronoi_volume_A3": 17.1, "from_the_nearest_Mo_site_A": 0.45, "Bader_charge_e": -1.28}, "Mo_atom_farthest_off_a_site": {"height_A": -1.95, "neighbours_A": {"Mo": [2.36, 2.47, 2.47, 2.53, 2.53, 2.72, 2.78, 2.79, 2.83], "Ti": [3.06]}, "next_atom_beyond_those_A": 3.73, "Voronoi_volume_A3": 13.6, "from_the_nearest_Mo_site_A": 1.33}, "Au_to_that_A": 4.24, "host_atoms_well_off_their_sites": 2, "over_the_lowest_form_eV": {"r²SCAN": 0.0}}, {"form": "B", "Au": {"height_A": -1.75, "neighbours_A": {"Mo": [2.51, 2.63, 2.63, 2.71, 2.82, 2.82, 2.83, 2.85, 2.86], "Ti": [2.85]}, "next_atom_beyond_those_A": 3.35, "Voronoi_volume_A3": 15.8, "from_the_nearest_Mo_site_A": 0.26, "Bader_charge_e": -1.33}, "Mo_atom_farthest_off_a_site": {"height_A": -1.99, "neighbours_A": {"Mo": [2.31, 2.42, 2.42, 2.58, 2.58, 2.72, 2.8, 2.88, 2.88]}, "next_atom_beyond_those_A": 3.12, "Voronoi_volume_A3": 13.7, "from_the_nearest_Mo_site_A": 1.36}, "Au_to_that_A": 4.14, "host_atoms_well_off_their_sites": 2, "over_the_lowest_form_eV": {"r²SCAN": 0.1}}, {"form": "C", "Au": {"height_A": -2.34, "neighbours_A": {"Mo": [2.59, 2.6, 2.62, 2.65, 2.66, 2.79, 2.84, 2.87]}, "next_atom_beyond_those_A": 3.16, "Voronoi_volume_A3": 16.5, "from_the_nearest_Mo_site_A": 1.57, "Bader_charge_e": -1.22}, "Mo_atom_farthest_off_a_site": {"height_A": -2.3, "neighbours_A": {"Mo": [2.46, 2.56, 2.56, 2.6, 2.7, 2.84, 2.91], "Au": [2.66]}, "next_atom_beyond_those_A": 3.19, "Voronoi_volume_A3": 15.8, "from_the_nearest_Mo_site_A": 1.58}, "Au_to_that_A": 2.66, "host_atoms_well_off_their_sites": 2, "over_the_lowest_form_eV": {"r²SCAN": 0.57}}, {"form": "D", "Au": {"height_A": -1.46, "neighbours_A": {"Mo": [2.51, 2.56, 2.74, 2.75, 2.76, 2.81, 2.99], "Ti": [2.69]}, "next_atom_beyond_those_A": 3.19, "Voronoi_volume_A3": 16.8, "from_the_nearest_Mo_site_A": 1.34, "Bader_charge_e": -1.23}, "host_atoms_well_off_their_sites": 2, "over_the_lowest_form_eV": {"r²SCAN": 1.19}}, {"form": "E", "Au": {"height_A": -1.62, "neighbours_A": {"Mo": [2.59, 2.7, 2.73, 2.77, 2.81, 2.86, 2.93, 2.94, 3.01], "Ti": [2.84], "N": [3.26, 3.35]}, "next_atom_beyond_those_A": 3.68, "Voronoi_volume_A3": 17.2, "from_the_nearest_Mo_site_A": 0.86, "Bader_charge_e": -1.2}, "Mo_atom_farthest_off_a_site": {"height_A": -1.91, "neighbours_A": {"Mo": [2.34, 2.43, 2.44, 2.49, 2.76, 2.79, 2.83, 2.86, 2.9], "Ti": [3.08]}, "next_atom_beyond_those_A": 3.59, "Voronoi_volume_A3": 14.3, "from_the_nearest_Mo_site_A": 1.71}, "Au_to_that_A": 3.87, "host_atoms_well_off_their_sites": 1, "over_the_lowest_form_eV": {"r²SCAN": 1.21}}], "lowest_form_over_the_lowest_state_of_Au_here_eV": {"r²SCAN": 2.93, "PBEsol": 2.63, "RPBE": 2.55}, "main_hops": [{"hop": 1, "between_forms": ["D", "D"], "atoms_that_move_A": [["Au", 2.66], ["Mo", 0.95], ["Mo", 0.88], ["Mo", 0.88], ["Mo", 0.84], ["Mo", 0.84]], "Au_at_the_top": {"height_A": -0.7, "neighbours_A": {"N": [2.21], "Mo": [2.52, 2.58, 2.62, 2.77, 2.93], "Ti": [2.59, 2.64]}, "next_atom_beyond_those_A": 2.96, "Voronoi_volume_A3": 15.3, "Bader_charge_e": -1.02}, "top_over_its_two_ends_eV": {"r²SCAN": [0.64, 0.64]}, "top_over_the_lowest_form_eV": {"r²SCAN": 1.83}}, {"hop": 2, "between_forms": ["one that isn't listed", "one that isn't listed"], "atoms_that_move_A": [["Mo", 1.77], ["Mo", 1.25]], "Mo_at_the_top": {"height_A": -1.33, "neighbours_A": {"Mo": [2.39, 2.44, 2.54, 2.72, 2.73, 2.78], "Ti": [2.66]}, "next_atom_beyond_those_A": 3.02, "Voronoi_volume_A3": 15.4, "Bader_charge_e": -0.15}, "top_over_the_lowest_form_eV": {"r²SCAN": 1.87}}, {"hop": 3, "between_forms": ["E", "C"], "atoms_that_move_A": [["Mo", 3.25], ["Mo", 1.9], ["Mo", 1.16], ["Au", 0.97], ["Mo", 0.84]], "Au_at_the_top": {"height_A": -1.94, "neighbours_A": {"Mo": [2.52, 2.66, 2.69, 2.72, 2.73, 2.77, 2.85]}, "next_atom_beyond_those_A": 3.2, "Voronoi_volume_A3": 17.9, "Bader_charge_e": -1.14}, "top_over_its_two_ends_eV": {"r²SCAN": [0.76, 1.4]}, "top_over_the_lowest_form_eV": {"r²SCAN": 1.97}}], "lowest_route_along_[010]": {"hops_in_a_repeat": 16, "repeat_A": {"[010]": 6.3, "[-100]": 6.3}, "highest_hop": 3, "migration_barrier_eV": {"r²SCAN": 1.97, "PBEsol": 2.19, "RPBE": 1.91}}, "lowest_route_along_[-100]": {"hops_in_a_repeat": 16, "repeat_A": {"[010]": 6.3, "[-100]": 6.3}, "highest_hop": 3, "migration_barrier_eV": {"r²SCAN": 1.97, "PBEsol": 2.19, "RPBE": 1.91}}}], "result": {"in the perfect crystal": {"carried_in_r²SCAN_by": "Au in place of Mo, with one Mo vacancy", "activation_energy_eV": {"r²SCAN": 3.82, "PBEsol": 3.66, "RPBE": 3.4}}, "along [010]": {"carried_in_r²SCAN_by": "Au in place of Mo, with one Mo vacancy", "activation_energy_eV": {"r²SCAN": 3.55, "PBEsol": 3.52, "RPBE": 3.18}}, "along [-100]": {"carried_in_r²SCAN_by": "Au in place of Mo, with one Mo vacancy", "activation_energy_eV": {"r²SCAN": 3.55, "PBEsol": 3.52, "RPBE": 3.18}}, "segregation_energy_eV_negative_if_bound": {"r²SCAN": -2.73, "PBEsol": -2.6, "RPBE": -2.46}, "easiest_top_over_the_lowest_state_in_the_perfect_crystal_eV": {"r²SCAN": 0.82, "PBEsol": 0.92, "RPBE": 0.72}, "easiest_direction_less_the_perfect_crystal_eV": {"r²SCAN": -0.27, "PBEsol": -0.14, "RPBE": -0.22}, "agreement": "The methods agree on the sign. In r²SCAN, PBEsol and RPBE the activation energy is lower along the interface. They span 0.13 eV, or 48% of the largest.", "with_the_segregation_energy_counted": {"about": "That difference plus the segregation energy is the change in the activation energy of the flux of Au, while it's dilute and in equilibrium with the perfect crystal. A strongly bound one soon fills its sites, and then gains less.", "easiest_direction_less_the_perfect_crystal_eV": {"r²SCAN": -3.0, "PBEsol": -2.74, "RPBE": -2.68}, "agreement": "The methods agree on the sign. In r²SCAN, PBEsol and RPBE that flux has a lower activation energy along the interface. They span 0.32 eV, or 11% of the largest."}, "log10_rates": {"about": "The common logarithm of (kT/h) exp(−E/kT), per second, with that activation energy as E. The prefactor is assumed, and entropies and correlation are left out, so it may be off by a few powers of ten.", "at_100_C": {"easiest direction": {"r²SCAN": -35.1, "PBEsol": -34.7, "RPBE": -30.1, "spread": 5.0}, "perfect crystal": {"r²SCAN": -38.7, "PBEsol": -36.5, "RPBE": -33.0, "spread": 5.7}}, "at_400_C": {"easiest direction": {"r²SCAN": -13.4, "PBEsol": -13.2, "RPBE": -10.7, "spread": 2.7}, "perfect crystal": {"r²SCAN": -15.5, "PBEsol": -14.3, "RPBE": -12.3, "spread": 3.2}}}}, "structures": {"of": "Au in place of Mo, with one Mo vacancy, at the interface, relaxed in r²SCAN", "cell_A": [[6.3013, 6.3013, 0.0], [-6.3013, 6.3013, 0.0], [-0.3913, -0.3913, 23.6406]], "interface_at_z_A": 11.82, "symbols": "Ti N Ti N Ti N Ti N Ti N Ti N Ti N Ti N Ti N Mo Mo Mo Mo Mo Mo Mo Mo Ti N Ti N Ti N Ti N Ti N Ti N Ti N Ti N Ti N Ti N Ti N Ti N Ti N Ti N Ti N Ti N Ti N Ti N Ti N Ti N Ti N Ti N Ti N Ti N Ti N Ti N Ti N Mo Mo Mo Mo Mo Mo Mo Mo Mo Mo Mo Mo Mo Mo Mo Mo Mo Mo Mo Mo Mo Mo Mo Mo Mo Mo Mo Mo Mo Mo Mo Mo Mo Mo Mo Mo Mo Mo Mo Mo Mo Mo Mo Mo Mo Mo Mo Mo Mo Mo Mo Mo Mo Mo Mo Mo Mo Mo Mo Mo Mo Mo Mo Mo Au", "lowest_form_A": [[6.43, -4.07, 19.22], [6.33, -6.25, 19.46], [2.11, 0.07, 19.35], [2.19, -2.01, 19.34], [4.27, -2.09, 19.35], [4.25, -4.17, 19.46], [10.57, 0.07, 19.35], [10.54, -2.02, 19.36], [6.41, 4.2, 19.25], [6.34, 2.15, 19.35], [8.4, 2.21, 19.25], [8.48, 0.04, 19.36], [8.42, -2.08, 19.26], [2.19, 2.15, 19.35], [4.27, 2.18, 19.27], [4.27, 0.07, 19.15], [6.38, 0.07, 19.27], [6.35, -2.0, 19.35], [5.86, 5.15, 21.56], [5.78, -4.72, 21.58], [9.35, 1.66, 21.56], [2.71, -1.48, 21.5], [2.71, 1.81, 21.5], [9.28, -1.22, 21.51], [6.01, -1.49, 21.5], [6.02, 1.83, 21.51], [6.36, 2.16, 12.85], [6.38, 0.02, 12.78], [8.46, 0.08, 12.92], [8.49, -2.01, 12.9], [4.27, 4.26, 12.92], [4.22, 2.18, 12.78], [4.32, 0.13, 12.95], [4.26, -2.05, 13.01], [6.41, -2.08, 12.96], [6.36, -4.14, 12.84], [8.42, -4.09, 12.96], [2.15, 0.07, 13.01], [2.08, -2.11, 12.96], [8.5, 2.14, 12.8], [4.3, -4.19, 12.97], [10.57, 0.07, 13.02], [6.31, -6.2, 12.97], [6.33, 4.3, 12.8], [6.37, 0.06, 15.0], [6.36, -2.03, 15.05], [8.48, -2.02, 15.06], [2.17, 2.17, 15.05], [4.26, 2.17, 15.0], [4.26, 0.06, 15.02], [4.26, -2.04, 15.02], [4.25, -4.14, 15.07], [6.36, -4.14, 15.08], [0.06, 0.06, 15.07], [2.16, 0.06, 15.02], [2.16, -2.04, 15.05], [8.46, 2.16, 15.04], [8.46, 0.06, 15.03], [10.54, 0.04, 15.08], [10.56, -2.04, 15.03], [6.36, 4.26, 15.04], [6.36, 2.16, 14.99], [6.34, -2.02, 17.18], [6.36, -4.14, 17.18], [2.18, 2.14, 17.18], [2.15, 0.06, 17.2], [4.25, 0.05, 17.18], [4.26, -2.05, 17.2], [4.26, -4.16, 17.24], [10.57, 0.07, 17.23], [6.34, -6.24, 17.24], [6.36, 4.26, 17.17], [2.18, -2.02, 17.18], [8.46, 2.16, 17.17], [8.49, 0.06, 17.2], [8.46, -2.04, 17.18], [10.56, -2.01, 17.2], [4.26, 2.17, 17.16], [6.35, 2.15, 17.15], [6.37, 0.06, 17.16], [1.26, 0.19, 23.04], [7.54, -2.96, 23.02], [4.39, -2.94, 23.04], [4.38, 0.19, 22.96], [4.39, 3.32, 23.0], [10.68, 0.18, 23.2], [7.52, 0.19, 23.0], [7.53, 3.33, 23.02], [3.21, 2.15, 1.0], [9.49, -1.01, 1.0], [6.35, -0.99, 1.0], [6.34, 2.15, 1.0], [6.36, 5.29, 1.02], [6.36, -4.14, 1.01], [9.49, 2.16, 1.02], [3.21, -0.99, 1.0], [4.77, 3.72, 2.55], [11.08, 0.58, 2.63], [7.92, 0.57, 2.55], [7.92, 3.73, 2.57], [1.63, 0.58, 2.56], [7.93, -2.57, 2.57], [4.77, -2.56, 2.56], [4.78, 0.58, 2.54], [9.49, 2.15, 4.18], [3.2, -1.0, 4.17], [6.35, 5.3, 4.17], [6.35, -4.15, 4.17], [6.35, -0.99, 4.16], [6.35, 2.15, 4.17], [3.2, 2.15, 4.16], [9.49, -1.0, 4.17], [4.76, -2.57, 5.72], [4.77, 0.57, 5.74], [1.62, 0.57, 5.72], [7.92, -2.58, 5.76], [7.92, 0.57, 5.72], [7.92, 3.73, 5.76], [4.77, 3.73, 5.72], [11.07, 0.57, 5.79], [6.36, -0.99, 7.33], [6.35, 2.15, 7.32], [3.2, 2.17, 7.33], [9.49, -1.0, 7.32], [9.49, 2.12, 7.34], [3.19, -1.0, 7.34], [6.32, 5.29, 7.34], [6.34, -4.16, 7.31], [7.95, 0.53, 8.84], [8.04, 3.84, 8.98], [4.73, 3.75, 8.84], [11.04, 0.55, 9.07], [4.89, -2.7, 8.78], [4.66, 0.47, 8.96], [1.5, 0.69, 8.78], [7.92, -2.58, 9.0], [9.22, 2.07, 10.57], [2.27, -0.08, 11.02], [6.27, 5.03, 10.57], [6.32, -4.18, 10.57], [6.39, -0.68, 10.59], [3.52, 2.19, 10.59], [9.35, -1.15, 10.48], [4.12, -1.92, 11.02], [6.35, 2.16, 10.27]], "top_of_the_easiest_route_A": [[6.43, -4.07, 19.22], [6.33, -6.25, 19.46], [2.11, 0.07, 19.35], [2.19, -2.01, 19.34], [4.27, -2.09, 19.35], [4.25, -4.17, 19.46], [10.57, 0.07, 19.35], [10.54, -2.02, 19.36], [6.41, 4.2, 19.25], [6.34, 2.15, 19.35], [8.4, 2.21, 19.25], [8.48, 0.04, 19.36], [8.42, -2.08, 19.26], [2.19, 2.15, 19.35], [4.27, 2.18, 19.27], [4.27, 0.07, 19.15], [6.38, 0.07, 19.27], [6.35, -2.0, 19.35], [5.86, 5.15, 21.56], [5.78, -4.72, 21.58], [9.35, 1.66, 21.56], [2.71, -1.48, 21.5], [2.71, 1.81, 21.5], [9.28, -1.22, 21.51], [6.01, -1.49, 21.5], [6.02, 1.83, 21.51], [6.34, 2.27, 12.92], [6.35, 0.18, 12.8], [8.37, 0.14, 12.97], [8.43, -1.98, 13.13], [4.21, 4.25, 13.0], [4.19, 2.24, 12.8], [4.33, 0.19, 12.93], [4.27, -1.98, 12.96], [6.35, -1.97, 12.98], [6.35, -4.09, 12.86], [8.38, -4.07, 12.96], [2.14, 0.1, 13.01], [2.14, -2.07, 12.98], [8.5, 2.21, 12.84], [4.32, -4.11, 12.94], [10.54, 0.08, 13.02], [6.33, -6.17, 12.95], [6.34, 4.32, 12.85], [6.35, 0.13, 15.04], [6.34, -2.0, 15.05], [8.45, -1.99, 15.13], [2.15, 2.2, 15.06], [4.24, 2.2, 15.03], [4.25, 0.11, 15.02], [4.26, -1.99, 15.01], [4.25, -4.1, 15.07], [6.35, -4.11, 15.1], [0.05, 0.09, 15.07], [2.15, 0.09, 15.03], [2.16, -2.0, 15.06], [8.46, 2.2, 15.05], [8.45, 0.11, 15.06], [10.55, 0.09, 15.06], [10.55, -2.0, 15.07], [6.35, 4.3, 15.05], [6.35, 2.21, 15.02], [6.33, -2.0, 17.18], [6.35, -4.12, 17.18], [2.17, 2.15, 17.2], [2.14, 0.08, 17.2], [4.24, 0.07, 17.19], [4.25, -2.03, 17.19], [4.25, -4.14, 17.24], [10.56, 0.09, 17.22], [6.34, -6.23, 17.25], [6.36, 4.28, 17.18], [2.18, -2.0, 17.18], [8.46, 2.18, 17.18], [8.49, 0.09, 17.22], [8.45, -2.02, 17.2], [10.56, -1.99, 17.21], [4.26, 2.19, 17.18], [6.34, 2.17, 17.16], [6.36, 0.08, 17.18], [1.27, 0.16, 23.03], [7.54, -2.99, 23.0], [4.4, -2.96, 23.04], [4.39, 0.16, 22.96], [4.4, 3.3, 22.99], [10.69, 0.16, 23.18], [7.53, 0.16, 22.99], [7.54, 3.3, 23.01], [3.23, 2.1, 0.98], [9.51, -1.06, 0.99], [6.36, -1.04, 0.98], [6.36, 2.09, 0.99], [6.37, 5.24, 1.0], [6.38, -4.19, 1.0], [9.5, 2.11, 1.01], [3.22, -1.04, 0.99], [4.8, 3.64, 2.54], [11.09, 0.5, 2.59], [7.94, 0.5, 2.54], [7.94, 3.65, 2.56], [1.65, 0.5, 2.54], [7.95, -2.65, 2.52], [4.79, -2.64, 2.54], [4.8, 0.5, 2.52], [9.51, 2.05, 4.16], [3.22, -1.1, 4.16], [6.38, 5.18, 4.15], [6.37, -4.25, 4.12], [6.37, -1.1, 4.13], [6.38, 2.04, 4.17], [3.23, 2.05, 4.14], [9.52, -1.1, 4.14], [4.79, -2.69, 5.68], [4.81, 0.44, 5.73], [1.66, 0.44, 5.69], [7.96, -2.7, 5.64], [7.95, 0.45, 5.71], [7.95, 3.6, 5.75], [4.81, 3.6, 5.72], [11.09, 0.45, 5.7], [6.4, -1.14, 7.26], [6.39, 1.98, 7.37], [3.28, 2.01, 7.29], [9.56, -1.15, 7.27], [9.48, 2.01, 7.33], [3.22, -1.15, 7.33], [6.38, 5.1, 7.3], [6.38, -4.29, 7.2], [8.01, 0.29, 8.91], [7.96, 3.61, 8.96], [4.84, 3.54, 8.9], [11.2, 0.5, 8.75], [4.91, -2.84, 8.76], [4.73, 0.29, 8.97], [1.52, 0.55, 8.74], [7.98, -2.81, 8.64], [9.17, 2.12, 10.64], [2.28, -0.11, 11.0], [6.31, 4.76, 10.7], [6.32, -4.35, 10.55], [6.37, 1.27, 10.46], [3.55, 2.1, 10.56], [10.42, -0.16, 10.98], [4.15, -1.86, 10.91], [8.23, -1.84, 10.94]]}, "notes_on_the_results": {"doubts": ["For Au as an interstitial, or on a site beside an interstitial Mo atom, at the interface: at its highest point in either direction the two sides have sheared by 0.4 Å, which one defect couldn't do to a wide interface, so that barrier may depend on the cell's width.", "For Au as an interstitial, or on a site beside an interstitial Mo atom, at the interface: its highest hop along [010] moves 5 atoms at once, by 8.1 Å in all, in a cell only 8.9 Å wide, so its barrier may depend on that width.", "For Au as an interstitial, or on a site beside an interstitial Mo atom, at the interface: its highest hop along [-100] moves 5 atoms at once, by 8.1 Å in all, in a cell only 8.9 Å wide, so its barrier may depend on that width."]}, "run_times": ["search for forms and paths on the learned potential PET-MAD, 45 runs (127 to 147 atoms): 1 to 2,758 s each on 8 vCPUs (AMD EPYC, AMD EPYC 9755, Intel Xeon).", "search for forms and paths on the learned potential PET-MAD, 4 runs (145 to 147 atoms): 50 to 8,722 s each on 16 vCPUs (AMD EPYC, AMD EPYC 9755, Intel Xeon).", "force constants on the learned potential PET-MAD, from which DFT's optimiser starts, 28 runs (145 to 147 atoms): 35 to 450 s each on 8 vCPUs (AMD EPYC, AMD EPYC 9755, Intel Xeon).", "r²SCAN relaxations of forms, paths and saddles in the DFT code, 42 runs (145 to 147 atoms): 14 to 514 s each on one H100.", "r²SCAN single point, with a search for lower electronic states, in the DFT code, 21 runs (127 to 147 atoms): 34 to 72 s each on one H100.", "PBEsol stresses of the perfect crystal, for its lattice, in the DFT code (1 atoms): 5 s on 16 vCPUs (AMD EPYC).", "PBEsol single point, with a search for lower electronic states, in the DFT code, 9 runs (127 to 147 atoms): 26 to 52 s each on one H100.", "RPBE stresses of the perfect crystal, for its lattice, in the DFT code (1 atoms): 4 s on 16 vCPUs (AMD EPYC).", "RPBE single point, with a search for lower electronic states, in the DFT code, 9 runs (127 to 147 atoms): 19 to 56 s each on one H100.", "r²SCAN single point, with a search for lower electronic states, in the DFT code (146 atoms): 46 s on one H200.", "PBEsol single point, with a search for lower electronic states, in the DFT code (146 atoms): 37 s on one H200.", "RPBE single point, with a search for lower electronic states, in the DFT code (146 atoms): 33 s on one H200.", "r²SCAN relaxations of forms, paths and saddles in the DFT code, 5 runs (127 to 128 atoms): 685 to 2,073 s each on 8 vCPUs (AMD EPYC 9755).", "r²SCAN single point, with a search for lower electronic states, in the DFT code (128 atoms): 387 s on 16 vCPUs (AMD EPYC).", "PBEsol single point, with a search for lower electronic states, in the DFT code (128 atoms): 217 s on 16 vCPUs (AMD EPYC).", "RPBE single point, with a search for lower electronic states, in the DFT code (128 atoms): 160 s on 16 vCPUs (AMD EPYC)."]}